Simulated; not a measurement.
{"formula": "YSc3Al8", "space_group": "R3m", "property": "Bader charges", "method": {"name": "r²SCAN, with Bader's analysis of the density", "program": "our DFT code", "known_error": "In our tests on over 100 crystals, our DFT code's and VASP's mean charges of an element differed by 0.01 e in the median, and by about 0.3 e at most, in perchlorates, where our DFT code's match a calculation with all the electrons."}, "notes": ["A Bader charge is not an oxidation state: in a salt it's usually smaller, and in an alloy it also counts how the atoms share the space.", "Our own script averages the atoms' charges, and gives any maximum of the density on a bond between two like atoms of a non-metal or metalloid to those atoms.", "Electrons between the atoms, as in an electride, count as an atom's unless the density has a maximum there."], "structure": {"cell": {"a": 5.397, "c": 26.476}, "sites": [["Y", "3a", 0, 0, 0], ["Sc", "3a", 0, 0, 0.126], ["Sc", "3a", 0, 0, 0.5003], ["Sc", "3a", 0, 0, 0.6236], ["Al", "3a", 0, 0, 0.3123], ["Al", "3a", 0, 0, 0.8128], ["Al", "9b", 0.1663, 0.8337, 0.3973], ["Al", "9b", 0.1673, 0.8327, 0.8947]], "relaxed_in": "r²SCAN", "starting_structure": "a calculated one from the Alexandria database"}, "values": {"mean_charges_e": {"Y": 1.37, "Sc": 1.36, "Al": -0.68}, "mean_basin_volumes_Å3": {"Y": 16.6, "Sc": 13.1, "Al": 20.8}}, "ground_state": {"method": "r²SCAN", "program": "our DFT code", "energy_above_hull_meV_per_atom": 7, "magnetic_order": "none"}, "run_times": {"this_property": ["Our DFT code, r²SCAN single point with Bader charges (12 atoms, 500 k-points): 31 s on 4 vCPUs (AMD EPYC)."]}}